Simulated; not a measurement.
{"formula": "Hf2ON2", "space_group": "P1", "property": "relaxed structure and formation energy", "method": {"name": "r²SCAN", "program": "dft", "known_error": "On compounds other than oxides and halides in our tests, it missed measured formation enthalpies by 0.06 eV per atom and volumes by 1.6% on average. Its competing phases and elements may have used any of our builds. Put on one zero, their energies agreed within 0.13 meV per atom in nine of ten, but about one magnetic run in fifty ended in another state."}, "notes": ["A learned potential took the relaxation's first steps, and DFT finished it. No distortion of lower symmetry was looked for, except any that an order of spins or orbitals brings, so the crystal may be unstable against one.", "The values with spin–orbit coupling rest on a further run, with no atom moved. All the others leave it out.", "The hull is built from a list of measured and predicted phases of these elements, in the same method. Most of those were relaxed by a learned potential and then loosely by DFT, which in a few left the potential's cell as it was.", "In our tests the cohesive energies of 22 transition metals missed by 0.4 eV per atom on average, and a compound carries its elements' errors in proportion.", "A label such as Hf1 counts that element's sites, in the structure's order.", "The formation energy is relative to hcp Hf, O₂ molecules and N₂ molecules.", "The gap in r²SCAN is typically 20 to 30% too narrow, by our tests."], "values": {"formation_energy_eV_per_atom": -2.464, "energy_above_hull_meV_per_atom": 6, "cohesive_energy_eV_per_atom": 7.49, "band_gap_eV": 2.4, "gap_is_direct": false, "least_direct_gap_eV": 2.45, "density_g_per_cm3": 10.48, "volume_Å3_per_atom": 12.7, "magnetic_order": "none", "formation_energy_with_spin_orbit_eV_per_atom": -2.46, "band_gap_with_spin_orbit_eV": 2.39, "least_direct_gap_with_spin_orbit_eV": 2.44, "dimensions_of_bonding": 3, "is_polar": true, "nearest_neighbours_Å": {"Hf–N": 2.03, "Hf–O": 2.11}, "neighbours": {"Hf1": "4 N (2 at 2.12, 1 at 2.20 and 1 at 2.23 Å) and 2 O at 2.13 and 2.16 Å", "Hf2, Hf9 and Hf14": "5 N at 2.10 to 2.24 Å and 1 O at 2.32 to 2.36 Å", "Hf3, Hf6, Hf12, Hf15 and Hf16": "3 N at 2.05 to 2.18 Å and 3 O at 2.12 to 2.29 Å", "Hf4 and Hf13": "4 N at 2.08 to 2.19 Å and 2 O at 2.22 to 2.36 Å", "Hf5 and Hf8": "4 N at 2.08 to 2.20 Å and 2 O at 2.22 to 2.26 Å", "Hf7 and Hf11": "6 N at 2.13 to 2.26 Å", "Hf10": "2 N at 2.03 and 2.10 Å and 4 O at 2.11 to 2.26 Å", "O1, O3, O4, O6, O7 and O8": "4 Hf at 2.11 to 2.36 Å", "O2 and O5": "4 Hf at 2.13 to 2.36 Å", "N1, N2, N3, N4, N5, N6, N7, N8, N9, N10, N11, N12, N13, N14, N15 and N16": "4 Hf at 2.03 to 2.26 Å"}, "shortest_distances_of_other_pairs_Å": {"Hf–Hf": 3.18}, "lowest_mixture_of_other_formulas": [{"formula": "Hf3O3N2", "space_group": "Cmc2_1", "share_of_atoms": 0.533, "formation_energy_eV_per_atom": -2.988, "structure_is_from": "our own calculations"}, {"formula": "Hf3N4", "space_group": "Pnma", "share_of_atoms": 0.467, "formation_energy_eV_per_atom": -1.873, "structure_is_from": "the Materials Project"}], "energy_above_that_mixture_meV_per_atom": 3}, "structure": {"cell": {"a": 8.679, "b": 8.693, "c": 8.723, "alpha": 109.59, "beta": 109.35, "gamma": 109.24}, "sites": [["Hf", "1a", 0, 0, 0], ["Hf", "1a", 0.0007, 0.4929, 0.5007], ["Hf", "1a", 0.0422, 0.7171, 0.2503], ["Hf", "1a", 0.2204, 0.188, 0.4653], ["Hf", "1a", 0.2504, 0.4767, 0.228], ["Hf", "1a", 0.2499, 0.9562, 0.7151], ["Hf", "1a", 0.2829, 0.7525, 0.9648], ["Hf", "1a", 0.4569, 0.2111, 0.1821], ["Hf", "1a", 0.4928, 0.9332, 0.4318], ["Hf", "1a", 0.4974, 0.4402, 0.9232], ["Hf", "1a", 0.5357, 0.7182, 0.7518], ["Hf", "1a", 0.7124, 0.6801, 0.4741], ["Hf", "1a", 0.7393, 0.9707, 0.2098], ["Hf", "1a", 0.7482, 0.4631, 0.7028], ["Hf", "1a", 0.784, 0.2472, 0.9653], ["Hf", "1a", 0.9621, 0.2234, 0.6799], ["O", "1a", 0.0249, 0.227, 0.942], ["O", "1a", 0.2169, 0.2108, 0.7414], ["O", "1a", 0.4831, 0.4719, 0.176], ["O", "1a", 0.5214, 0.1984, 0.9506], ["O", "1a", 0.7646, 0.9284, 0.452], ["O", "1a", 0.7784, 0.5162, 0.9937], ["O", "1a", 0.9698, 0.9106, 0.193], ["O", "1a", 0.9775, 0.7495, 0.483], ["N", "1a", 0.007, 0.4568, 0.247], ["N", "1a", 0.0215, 0.4979, 0.7625], ["N", "1a", 0.2052, 0.9592, 0.9395], ["N", "1a", 0.2321, 0.6912, 0.1672], ["N", "1a", 0.2574, 0.2376, 0.2597], ["N", "1a", 0.2822, 0.7285, 0.6997], ["N", "1a", 0.2874, 0.9777, 0.4871], ["N", "1a", 0.4754, 0.4303, 0.6729], ["N", "1a", 0.4776, 0.7033, 0.4839], ["N", "1a", 0.5142, 0.6952, 0.9944], ["N", "1a", 0.5246, 0.0161, 0.2318], ["N", "1a", 0.707, 0.1922, 0.6863], ["N", "1a", 0.7158, 0.4254, 0.4412], ["N", "1a", 0.7399, 0.0072, 0.9816], ["N", "1a", 0.7973, 0.7402, 0.7496], ["N", "1a", 0.9897, 0.2338, 0.4456]], "relaxed_in": "r²SCAN", "before_relaxation": {"source": "a calculated one from the Materials Project", "space_group": "P1", "cell": {"a": 8.649, "b": 8.663, "c": 8.692, "alpha": 109.58, "beta": 109.35, "gamma": 109.25}, "sites": [["Hf", "1a", 0, 0, 0], ["Hf", "1a", 0.0008, 0.4927, 0.5006], ["Hf", "1a", 0.0422, 0.7165, 0.2501], ["Hf", "1a", 0.2201, 0.1871, 0.4648], ["Hf", "1a", 0.2503, 0.476, 0.227], ["Hf", "1a", 0.2496, 0.9559, 0.7146], ["Hf", "1a", 0.2833, 0.7523, 0.9645], ["Hf", "1a", 0.457, 0.2106, 0.1815], ["Hf", "1a", 0.4928, 0.9323, 0.431], ["Hf", "1a", 0.4974, 0.4391, 0.9226], ["Hf", "1a", 0.5359, 0.7177, 0.7516], ["Hf", "1a", 0.7123, 0.6793, 0.4735], ["Hf", "1a", 0.7397, 0.97, 0.2096], ["Hf", "1a", 0.7484, 0.4628, 0.7028], ["Hf", "1a", 0.7841, 0.247, 0.965], ["Hf", "1a", 0.9618, 0.2226, 0.6793], ["O", "1a", 0.0245, 0.2267, 0.9415], ["O", "1a", 0.2165, 0.2099, 0.7404], ["O", "1a", 0.4833, 0.4711, 0.1753], ["O", "1a", 0.5212, 0.1977, 0.9496], ["O", "1a", 0.7641, 0.9275, 0.4515], ["O", "1a", 0.7785, 0.5154, 0.9936], ["O", "1a", 0.9702, 0.9105, 0.1933], ["O", "1a", 0.9773, 0.7486, 0.4826], ["N", "1a", 0.0073, 0.4565, 0.2468], ["N", "1a", 0.0217, 0.4975, 0.7622], ["N", "1a", 0.2052, 0.9591, 0.9393], ["N", "1a", 0.2324, 0.6909, 0.1669], ["N", "1a", 0.2572, 0.2372, 0.2591], ["N", "1a", 0.2825, 0.7284, 0.6997], ["N", "1a", 0.2873, 0.9769, 0.4868], ["N", "1a", 0.4756, 0.4294, 0.6725], ["N", "1a", 0.4776, 0.7025, 0.4834], ["N", "1a", 0.5145, 0.6945, 0.9939], ["N", "1a", 0.5246, 0.0155, 0.231], ["N", "1a", 0.7069, 0.1918, 0.6857], ["N", "1a", 0.7158, 0.4249, 0.4408], ["N", "1a", 0.7403, 0.0069, 0.9816], ["N", "1a", 0.7974, 0.7398, 0.7495], ["N", "1a", 0.9894, 0.2331, 0.4451]]}}, "notes_on_the_results": {"notes": ["Through its 0 to 4 O and 2 to 6 N, each Hf shares edges with 6 Hf, and corners with 6 Hf (Hf–N/O–Hf 120 to 133°).", "The crystal lies 6 meV per atom above another structure of this formula, one from the Materials Project in space group P1 too but with its atoms arranged differently. That structure has a formation energy of −2.470 eV per atom and 12.7 Å³ per atom, and is listed with 40 atoms in its primitive cell. On its own mesh of k-points, that structure's gap is 2.4 eV in r²SCAN.", "No moments survive from a start with parallel spins.", "The band gap is indirect, from a point near k = (0.2, 0.27, −0.27) to Γ. At their nearest, the two edges' k-points lie 0.29 Å⁻¹ apart. The least direct gap lies at Γ. Here k is in the reciprocal axes of the conventional cell."]}, "run_times": {"relaxation_and_ground_state": ["The learned potential PET-MAD, first guess at the structure, which DFT may not use (40 atoms): 26 s on 4 vCPUs (AMD EPYC).", "r²SCAN single point, 3 runs (40 atoms): from 11 s (18 k-points) to 94 s (3×3×3 k-mesh, spin-polarised) on 16 vCPUs, summing to 2.6 min.", "r²SCAN relaxation (40 atoms, 3×3×3 k-mesh, 5 steps): 27 s on 16 vCPUs (AMD EPYC).", "r²SCAN single point with band energies, 2 runs (40 atoms, 3×3×3 k-mesh): 27 s (bands at 25 k-points) and 66 s (bands at 127 k-points) on 16 vCPUs (AMD EPYC).", "r²SCAN+SOC single point with band energies (40 atoms, 18 k-points, bands at 14 k-points): 74 s on 16 vCPUs (AMD EPYC).", "Together these used 95 vCPU-minutes."]}}